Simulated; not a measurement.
{"material": "amorphous Zr₅₈Hf₄₂ oxide", "family": "amorphous high-κ oxides", "design": {"base": "Zr", "second": "Hf", "second_percent": 42, "third": null, "third_percent": 0, "fourth": null, "fourth_percent": 0, "nitrogen": 0}, "nominal_atomic_percent": {"Hf": 14.0, "O": 66.67, "Zr": 19.33}, "method": "One cell of this glass, which learned potentials quenched from the melt and DFT then relaxed. One cell's values scatter about the glass's. Springs kept the hot anions from pairing. So fast a quench leaves more disorder than a real glass has, and the composition may really crystallise or unmix. VASP then calculated the cells in r²SCAN+rVV10 at one k-point, without spin. A cell counts as relaxed if no force is over 0.15 eV/Å. A learned potential proposes how the ions follow a strain or a field, and directions in which it slides are pinned. That can leave one cell's modulus a fifth too high. The moduli are Voigt's averages, an upper bound. Neighbours are counted within 1.32 times the cation's usual distance to its three nearest anions, and their means are over the cations. The mean bond length averages each kind of bond's median. The formation energy is from the elements' crystals and molecules, whose runs had their own cutoff and k-meshes, with no correction. The electrons' responses are plain r²SCAN's. The spectrum is of independent electrons on a finer mesh, with the empty bands raised by HSE06's shift. Tauc's line is fitted where α is 30,000 to 200,000 per cm, and no gap is given where it ends well below the cells' lowest transitions. The index is at 633 nm, from ε∞ in a finite field, with that spectrum's dispersion.", "check_against_measurements": {"summary": "Against measurements on dense films and bulk glasses of oxides and oxynitrides, this method's mean error, and its root-mean-square error in a change, were: density 1% low and 5% (45 cases); Young's modulus 18% low and 21% (29 cases); index 1% high and 3% (34 cases); dielectric constant κ 3% low and 37% (76 cases); Tauc gap 13% low and 23% (31 cases, and 1 with no value). Over amorphous materials of all sorts, they were 1% high and 2% for 50 bond lengths, and 1% high and 13% for 53 coordination numbers. No formation energy or thermal conductivity was compared.", "properties": {"density": {"bar": "met", "least_change_taken_as_resolved": "12%"}, "Young's modulus": {"bar": "missed, with an error in a change of 21% (23% among films), against a bar of 11% and 64% for predicting no change", "least_change_taken_as_resolved": "26%"}, "refractive index": {"bar": "missed, with an error in a change of 4.1% among films, against a bar of 3.5% and 19% for predicting no change", "least_change_taken_as_resolved": "7%"}, "dielectric constant κ": {"bar": "missed, with an error in a change of 37% (45% among films), against a bar of 15% and 90% for predicting no change", "least_change_taken_as_resolved": "57%"}, "Tauc gap": {"bar": "missed, with an error in a change of 23%, against a bar of 9% and 39% for predicting no change", "least_change_taken_as_resolved": "26%"}, "mean bond length": {"bar": "missed, with an error in a change of 2.7% among films, against a bar of 2% and 22% for predicting no change", "least_change_taken_as_resolved": "4%"}, "mean coordination number": {"bar": "missed, with an error in a change of 13% (15% among films), against a bar of 10% and 69% for predicting no change", "least_change_taken_as_resolved": "17%"}}}, "known_limit": "In the comparison with measurements, five of nine films with much La or Zr had a calculated κ of 1.6 to 1.8 times the measured one, though two of LaLuO₃ had a third too little. So a rise in κ that comes from adding either may not be real.", "atoms_in_the_cell": {"Hf": 14, "O": 66, "Zr": 19}, "density_g_per_cm3": 7.17, "youngs_modulus_gpa": 132.649, "mean_coordination": 6.545, "mean_bond_length_angstrom": 2.124, "formation_energy_ev_per_atom": -3.672, "bulk_modulus_gpa": 117.992, "shear_modulus_gpa": 50.528, "failures": [], "structure_from_the_learned_potential": {"cubic_cell_side_angstrom": 10.719, "positions_angstrom": {"Hf": [[8.896, 6.682, 9.336], [2.85, 3.996, 0.433], [8.915, 4.455, 3.416], [9.187, 10.078, 4.232], [1.388, 9.934, 6.282], [10.46, 1.859, 5.482], [9.436, 5.098, 6.696], [7.958, 1.711, 2.154], [4.507, 4.97, 5.607], [6.398, 1.437, 5.161], [4.507, 0.672, 0.471], [8.763, 8.794, 6.954], [9.203, 7.488, 1.789], [1.973, 9.518, 1.566]], "O": [[2.97, 10.495, 5.064], [1.898, 2.388, 10.414], [6.663, 2.983, 9.253], [7.943, 8.396, 5.121], [8.291, 6.754, 7.275], [7.421, 0.299, 3.604], [9.878, 2.671, 10.083], [9.777, 8.596, 8.718], [7.953, 6.006, 2.505], [10.312, 3.845, 4.755], [8.124, 0.415, 9.201], [4.961, 8.062, 3.547], [10.616, 6.003, 8.283], [5.241, 3.071, 5.754], [10.093, 8.457, 3.344], [9.395, 3.163, 1.923], [4.343, 3.914, 9.703], [2.922, 4.915, 6.709], [1.992, 5.202, 9.701], [2.532, 10.07, 7.988], [9.234, 2.945, 6.805], [2.664, 5.985, 4.18], [8.135, 5.468, 5.061], [3.47, 3.586, 3.79], [8.418, 8.254, 0.143], [2.178, 8.215, 3.137], [5.594, 4.936, 7.392], [5.388, 6.982, 5.83], [9.972, 6.18, 0.328], [7.394, 8.483, 2.633], [2.373, 8.003, 6.121], [1.697, 7.8, 9.125], [8.622, 4.654, 8.611], [6.825, 6.24, 9.718], [9.3, 0.465, 1.295], [7.144, 8.706, 8.185], [0.367, 0.332, 10.119], [5.257, 9.552, 10.167], [3.018, 2.321, 7.7], [3.924, 10.313, 2.229], [4.842, 9.108, 7.495], [5.386, 5.437, 3.716], [6.731, 3.307, 1.276], [5.635, 10.198, 5.005], [9.379, 1.463, 3.856], [1.412, 3.268, 2.034], [10.615, 5.848, 3.223], [2.114, 5.608, 1.608], [0.582, 0.895, 7.216], [7.218, 3.02, 3.778], [4.635, 5.053, 1.301], [2.795, 10.398, 10.562], [0.358, 10.708, 4.73], [0.297, 8.566, 0.868], [4.065, 6.907, 8.613], [4.727, 1.159, 9.269], [6.229, 1.242, 7.168], [0.525, 5.899, 5.93], [8.681, 10.706, 6.112], [10.577, 8.565, 5.96], [3.087, 7.848, 0.714], [5.035, 1.52, 3.647], [1.488, 0.63, 2.243], [6.364, 0.516, 1.31], [1.574, 2.37, 4.754], [3.998, 2.403, 1.448]], "Zr": [[1.936, 1.097, 8.816], [8.566, 2.619, 8.712], [2.909, 1.368, 3.581], [5.307, 3.524, 2.802], [3.648, 6.687, 2.512], [1.241, 6.727, 0.065], [1.461, 4.283, 3.753], [4.264, 8.841, 5.566], [4.892, 2.846, 7.919], [5.906, 6.923, 7.897], [0.802, 7.322, 4.472], [6.236, 10.47, 8.613], [6.079, 4.496, 10.461], [6.915, 6.985, 4.103], [5.881, 9.884, 2.885], [1.829, 6.24, 7.704], [9.458, 9.955, 10.247], [3.518, 8.78, 9.275], [0.202, 1.934, 0.918]]}}, "structure_relaxed_by_dft": {"cubic_cell_side_angstrom": 10.699, "positions_angstrom": {"Hf": [[8.882, 6.657, 9.316], [2.837, 3.988, 0.447], [8.914, 4.46, 3.401], [9.154, 10.042, 4.205], [1.386, 9.929, 6.26], [10.415, 1.844, 5.463], [9.415, 5.078, 6.675], [7.947, 1.707, 2.148], [4.484, 4.971, 5.575], [6.415, 1.451, 5.166], [4.5, 0.678, 0.465], [8.753, 8.79, 6.946], [9.192, 7.475, 1.79], [1.973, 9.502, 1.552]], "O": [[2.961, 10.479, 5.037], [1.885, 2.389, 10.405], [6.645, 3.0, 9.243], [7.939, 8.384, 5.117], [8.287, 6.744, 7.258], [7.402, 0.317, 3.61], [9.847, 2.627, 10.053], [9.756, 8.57, 8.707], [7.932, 6.002, 2.491], [10.282, 3.834, 4.76], [8.1, 0.398, 9.181], [4.967, 8.059, 3.525], [10.603, 5.986, 8.256], [5.247, 3.079, 5.721], [10.095, 8.434, 3.342], [9.382, 3.161, 1.913], [4.322, 3.89, 9.7], [2.917, 4.875, 6.701], [1.989, 5.187, 9.686], [2.507, 10.047, 7.976], [9.179, 2.93, 6.769], [2.693, 5.983, 4.187], [8.111, 5.46, 5.046], [3.475, 3.593, 3.812], [8.392, 8.216, 0.14], [2.189, 8.2, 3.123], [5.578, 4.923, 7.37], [5.378, 6.972, 5.809], [9.952, 6.153, 0.327], [7.425, 8.507, 2.644], [2.365, 7.996, 6.108], [1.684, 7.784, 9.107], [8.624, 4.633, 8.575], [6.822, 6.219, 9.681], [9.275, 0.436, 1.311], [7.125, 8.682, 8.158], [0.372, 0.313, 10.121], [5.242, 9.538, 10.162], [3.009, 2.289, 7.676], [3.904, 10.303, 2.216], [4.813, 9.116, 7.483], [5.39, 5.431, 3.698], [6.709, 3.291, 1.282], [5.632, 10.186, 5.017], [9.369, 1.459, 3.817], [1.423, 3.252, 2.069], [10.594, 5.832, 3.214], [2.1, 5.604, 1.617], [0.56, 0.896, 7.198], [7.224, 3.018, 3.772], [4.615, 5.041, 1.305], [2.79, 10.391, 10.534], [0.338, 10.678, 4.715], [0.284, 8.545, 0.869], [4.055, 6.888, 8.581], [4.738, 1.168, 9.255], [6.252, 1.274, 7.168], [0.538, 5.873, 5.896], [8.665, 0.007, 6.09], [10.554, 8.552, 5.951], [3.084, 7.84, 0.7], [5.037, 1.504, 3.647], [1.466, 0.621, 2.231], [6.347, 0.52, 1.316], [1.57, 2.359, 4.748], [3.971, 2.393, 1.479]], "Zr": [[1.899, 1.092, 8.805], [8.529, 2.589, 8.678], [2.906, 1.393, 3.54], [5.31, 3.51, 2.822], [3.654, 6.675, 2.493], [1.233, 6.706, 0.066], [1.468, 4.282, 3.795], [4.256, 8.834, 5.545], [4.87, 2.855, 7.896], [5.909, 6.893, 7.874], [0.818, 7.321, 4.466], [6.206, 10.445, 8.584], [6.058, 4.492, 10.456], [6.912, 6.978, 4.095], [5.866, 9.891, 2.889], [1.834, 6.226, 7.684], [9.436, 9.922, 10.242], [3.503, 8.758, 9.258], [0.197, 1.932, 0.935]]}}, "run_times": ["melt and quench on the learned potential PET-MAD-S 1.6 (with VASP's single points, to correct its pressure), 6 runs (99 to 102 atoms): 5,641 to 10,044 s each on 4 vCPUs (AMD EPYC, Intel Xeon).", "r²SCAN+rVV10 relaxation in VASP, 6 runs (99 to 102 atoms): 300 to 795 s each on 16 vCPUs (AMD EPYC, Intel Xeon).", "r²SCAN response to a field in VASP, 4 runs (99 to 102 atoms): 1,273 to 2,309 s each on 16 vCPUs (AMD EPYC).", "r²SCAN+rVV10 force constants in VASP, 4 runs (99 to 102 atoms): 419 to 910 s each on 16 vCPUs (AMD EPYC, Intel Xeon).", "r²SCAN+rVV10 elastic constants in VASP, 6 runs (99 to 102 atoms): 791 to 1,302 s each on 16 vCPUs (AMD EPYC, Intel Xeon).", "HSE06 levels in VASP, 4 runs (99 to 102 atoms): 243 to 324 s each on 16 vCPUs (AMD EPYC).", "r²SCAN optical spectrum in VASP, 4 runs (99 to 102 atoms): 589 to 1,066 s each on 16 vCPUs (AMD EPYC, Intel Xeon)."]}